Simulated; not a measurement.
{"formula": "TbPd2Si", "space_group": "Pnma", "property": "optical response and colour of a metal", "method": {"name": "r²SCAN", "program": "our DFT code", "known_error": "In our tests on 21 metals, its reflectance near 633 nm missed the measured one by 4 percentage points in the median, but by 19 to 28 in copper, TiN and AuAl₂, and in an earlier test by 38 in VN."}, "notes": ["The spectrum is that of independent particles, without local fields or spin–orbit coupling. The free electrons' damping isn't calculated, but taken as 0.1 eV. The transitions between bands are smeared by 0.1 eV, and their lifetimes, which would smooth peaks and dips, are left out.", "A reflectance is a flat surface's at normal incidence, and the colour is that of its mirror reflection in daylight. They and ε are means over polarisations. The film is free-standing and has that mean ε, and the sunlight is AM1.5G. The sphere is far smaller than the wavelength, and a value for a range is a mean over photon energy.", "The 4f electrons of Tb are held in the core, so every transition from or to them is missing.", "The lowest plasmon is taken as the first energy at which ε₁ rises through zero with an ε₂ under 2, or under 5 if that zero is sharp. The strongest peak of energy loss can lie far higher. Over 8 eV ε₁ often grazes zero, so the plasmon can be many eV wide, and another zero could have counted. Its energy hasn't been tested against measurement.", "The remaining notes are on the crystal's structure and ground state.", "Tb is calculated as trivalent, with its 4f electrons held in the core, so their moment and levels are left out. Its PAW file is pslibrary's, regenerated with an added f projector that was set by agreement with VASP."], "structure": {"cell": {"a": 7.342, "b": 6.915, "c": 5.532}, "sites": [["Tb", "4c", 0.0293, 0.25, 0.1441], ["Pd", "8d", 0.177, 0.0518, 0.593], ["Si", "4c", 0.3771, 0.25, 0.8552]], "relaxed_in": "r²SCAN", "starting_structure": "a calculated one from the Materials Project"}, "values": {"unscreened_plasma_energy_of_free_electrons_eV": 2.42, "least_unscreened_plasma_energy_over_polarisations_eV": 1.87, "polarisation_of_plasmon_and_onset": "along b", "lowest_plasmon_eV": 15.06, "interband_onset_eV": null, "reflectance_percent": {"450 nm": 46, "550 nm": 53, "633 nm": 54, "650 nm": 53}, "permittivity_at_633_nm": {"ε1": 1.9, "ε2": 23}, "interband_ε2": {"0.5 eV": 50, "0.75 eV": 35, "1 eV": 28, "1.25 eV": 27, "1.5 eV": 26, "2 eV": 22, "3 eV": 11, "5 eV": 7.5}, "colour_CIELAB": {"L*": 78, "a*": -1, "b*": 7, "C*": 7}, "sunlight_absorbed_by_an_opaque_piece_percent": 46, "daylight_through_a_10_nm_film_percent": 24, "width_of_hyperbolic_range_eV": 0.0, "absorption_of_a_small_sphere_in_water_um2_per_um3": {"400 to 700 nm": 17, "700 to 1350 nm": 4.9}, "mean_interband_ε2_from_800_to_2500_nm": 32}, "ground_state": {"method": "r²SCAN", "program": "our DFT code", "energy_above_hull_meV_per_atom": 0, "magnetic_order_without_4f_moments": "none"}, "notes_on_the_results": {"notes": ["The free electrons' plasma energy is 2.42 eV (2.4 along a, 2.9 along b and 1.9 along c). The plasmon is given for light polarised along b, where the crystal conducts best. That polarisation's ε₁ first rises through zero at 0.64 eV, but with an ε₂ of 48 that is too damped to count as a plasmon. The lowest zero that is sharp, or has little loss, is the plasmon at 15.06 eV.", "For light polarised along b, the ε₂ of the transitions between bands is already over 1 at 0.3 eV, the lowest energy that is looked at, so no onset is given. A clear window, in which it stays under 1 just above the plasmon, is looked for only where the plasmon lies under 5 eV.", "At 633 nm, by axis, ε is 0.83 + 32i along a, 0.89 + 17i along b and 3.9 + 20i along c. Depending on the polarisation, it reflects 61% along a, 50% along b and 51% along c, a contrast of 11 points.", "The absorption of a small sphere of it in water has no strong, clear peak between 0.5 and 5 eV, but rises to 55 μm² per μm³ by 5 eV. The sphere's plasmon needs ε₁ near −3.5 and a small ε₂.", "From 5.36 eV to 6.89 eV, ε₁ is negative for one polarisation and positive for another, and that is the widest of several such stretches. But to count as hyperbolic it has to be larger in size than ε₂ in both, and no such range is 0.05 eV wide. Within that stretch it comes nearest at 5.68 eV, where ε is −1.4 + 6.9i along a, 1.2 + 5.3i along b and 0.58 + 6.9i along c."]}, "run_times": {"this_property": ["Our DFT code, r²SCAN single point with independent-particle optics (16 atoms, 240 k-points, 143 empty bands): 37 min on 16 vCPUs (AMD EPYC)."]}}